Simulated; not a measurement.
{"formula": "PrMn2Si2", "space_group": "I4/mmm", "property": "surface energy and work function", "of": {"face": "(0 0 1)", "termination": "half a plane of Pr, with Si at 1.24 Å beneath it as cut"}, "method": {"name": "r²SCAN on a slab", "program": "our DFT code", "known_error": "In our r²SCAN tests on four faces of Fe and Ni, work functions were 0.25 to 1.0 eV too low, and Fe's mean surface energy matched measurement; other magnets' are untested."}, "notes": ["The slab was started in the crystal's magnetic order, and no other was tried at the face.", "The surface stress is rough: in our test on one face of a metal, it went from 0.8 to 1.9 N/m with the mesh and the thickness.", "The moments are sizes, for each element's outermost atoms, however deep those lie. Each is within a sphere whose radius is about 0.4 of its atom's shortest bond, so a change in that bond at the face changes the value by that alone.", "The cut leaves half of one plane on each side, and a face that ends in a whole plane can have very different values.", "The cut breaks 23.2 Pr–Mn (3.34 Å), 23.2 Pr–Si (3.18 Å) and 5.8 Si–Si (2.47 Å) bonds per nm², for the two new faces together.", "The slab is bare and stoichiometric. A learned potential (PET-OMat) chose its cut and starting positions, from which r²SCAN relaxed it. A reconstruction may have been missed, and no other thickness was tried.", "The remaining notes are on the crystal's structure and ground state.", "Pr is calculated as trivalent, with its 4f electrons held in the core, so their moment and levels are left out. Its PAW file is pslibrary's, regenerated with an added f projector that was set by agreement with VASP.", "r²SCAN can give a metal moments that are too large, or that the real one lacks, and can choose the wrong order.", "r²SCAN's large moments on Mn made several metals' volumes over 5% too large in our tests."], "caution": "The crystal's structure or ground state is in some doubt; see the notes after the results.", "values": {"surface_energy_J_per_m2": 1.56, "work_function_eV": 2.41, "tensile_surface_stress_averaged_over_directions_N_per_m": 1.2, "outer_atoms_move_out_from_slab_middle_A": {"Pr": -0.21}, "moment_within_spheres_of_topmost_atoms_μB": {"Mn": 3.55}, "their_moment_within_spheres_in_the_crystal_μB": {"Mn": 3.46}}, "structure": {"cell": {"a": 4.149, "c": 10.482}, "sites": [["Pr", "2a", 0, 0, 0], ["Mn", "4d", 0, 0.5, 0.25], ["Si", "4e", 0, 0, 0.382]], "relaxed_in": "r²SCAN", "starting_structure": "a measured one from the Crystallography Open Database", "slab": {"atoms": 20, "thickness_A": 10.5, "surface_cell": {"a": 5.87, "b": 5.87, "gamma": 90.0}}}, "ground_state": {"method": "r²SCAN", "program": "our DFT code", "energy_above_hull_meV_per_atom": 0, "magnetic_order_without_4f_moments": "antiferromagnetic"}, "notes_on_the_results": {"notes": ["Another cut of this face gives 1.63 J/m², as the mean of its two sides.", "The remaining notes are on the crystal's structure and ground state.", "Its volume ends 6% larger than in the measured structure from which it began, which is beyond the usual error."]}, "run_times": {"this_property": ["The learned potential PET-OMat, first guess at the structure, which DFT may not use (5 atoms): 17 s on 4 vCPUs (AMD EPYC).", "The learned potential PET-OMat, screening and relaxations of candidate slabs, 3 runs (at most 96 atoms): from 31 s (1 face) to 2.1 min (13 faces) on 16 vCPUs (AMD EPYC), summing to 3.6 min.", "Our DFT code, r²SCAN relaxation in a fixed cell, 5 runs (spin-polarised, cell with vacuum): from 21 s (10 atoms, 81 k-points, 4 steps) to 2.1 min (30 atoms, 36 k-points, 5 steps) on 16 vCPUs (AMD EPYC), summing to 5.1 min.", "Our DFT code, r²SCAN single point, 10 runs (spin-polarised): from 29 s (10 atoms, 196 k-points, cell with vacuum) to 1.9 min (30 atoms, 70 k-points, cell with vacuum) on 16 vCPUs (AMD EPYC), summing to 9.7 min.", "Together these used 4.9 vCPU-hours.", "These runs were for 5 cuts of its faces together."]}}